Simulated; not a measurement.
{"formula": "CsH2PO4", "space_group": "P2_1/m", "property": "the elastic constants, and the bulk, shear and Young's moduli", "method": {"name": "small strains, starting from the crystal as relaxed in SCAN", "program": "VASP 6.6.1", "run_in": "SCAN", "as_run": ["VASP strained the relaxed crystal, in SCAN."], "in_general": "The cell is strained slightly along each independent direction, its atoms are relaxed, and the elastic constants are read from the stresses, in the ground state's own method and magnetic order. The moduli are Hill's means for a dense polycrystal at 0 K. They say how a perfect crystal gives at first, and nothing of when it yields or breaks. Our DFT code, VASP or ABINIT gives the forces and stresses, and our own scripts fit the constants to them. Outside our DFT code they also relax the atoms, and they correct VASP's stress for its cutoff.", "caveats": ["In the real crystal, the H of each of the shortest hydrogen bonds lies in one of two places at random. Here it lies midway between them."]}, "notes": ["VASP strained the relaxed crystal, in SCAN."], "caution": "Some of these results are doubtful; see the notes after them.", "structure": {"cell": {"a": 4.901, "b": 6.26, "c": 7.904, "beta": 108.82}, "sites": [["Cs", "2e", 0.4713, 0.25, 0.7337], ["H", "2a", 0, 0, 0], ["H", "2e", 0.674, 0.25, 0.3491], ["P", "2e", 0.027, 0.25, 0.2323], ["O", "2e", 0.348, 0.25, 0.3201], ["O", "2e", 0.8904, 0.25, 0.3876], ["O", "4f", 0.0865, 0.5478, 0.8798]], "relaxed_in": "SCAN", "starting_structure": "a calculated one from the Materials Project"}, "values": {"bulk_modulus_in_GPa": null, "shear_modulus_in_GPa": null, "Young's_modulus_in_GPa": null}, "notes_on_the_results": {"notes": ["Stiffness: no reliable result. Two cells with opposite strains lie on average 0.07 meV per atom lower than they would if their stress were linear in the strain, so the stresses give no reliable elastic constants. That happens where the atoms are about to shift off their places, and any strain of that kind tips them.", "A linear fit to the stresses all the same gives, in GPa, C₁₁ = 88.1, C₁₂ = 17.3, C₁₃ = 7.8, C₂₂ = 37.4, C₂₃ = 24.1, C₃₃ = 35.9, C₄₄ = 8.8, C₅₅ = 6.2, C₆₆ = 7.8, C₁₅ = 4.7, C₂₅ = −0.3, C₃₅ = 4.5, C₄₆ = −0.6 (atoms relaxed under strains of about 1%, x along a and y in the plane of a and b). Hill's mean of those gives a bulk modulus of 26.9 GPa and a shear modulus of 9.6 GPa. These numbers may be far off, and don't count as results."]}, "run_times": {"this_calculation": ["The learned potential PET-OMat, finite-difference Hessian to precondition DFT's relaxation, 9 runs (16 atoms): 9 to 13 s each on 4 vCPUs (AMD EPYC), summing to 97 s.", "VASP, SCAN relaxation in a fixed cell for the elastic constants, 9 runs (16 atoms, 72 k-points): from 5.8 min (8 steps) to 26 min (19 steps) on 16 vCPUs, summing to 1.8 h.", "Together these used 30 vCPU-hours."]}}